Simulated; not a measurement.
{"formula": "Ba2Sc2O5", "space_group": "Pnma", "property": "lattice thermal conductivity", "of": {"temperature_K": 300}, "method": {"name": "the phonons' Boltzmann equation with three-phonon, four-phonon and isotope scattering, and wave-like tunnelling between branches, on forces from r²SCAN", "program": "The DFT code, phono3py 4.13 and FourPhonon 1.3, with our own scripts for the force constants", "known_error": "In our test of r²SCAN near 300 K on 44 crystals that are bonded in three dimensions, it lay typically 13% above single crystals' measured values and 50% above polycrystals', and one in ten was off by a factor of 2."}, "notes": ["The crystal is taken as perfectly ordered, and any mixing of its elements on one kind of site, as in a solid solution, would usually lower the conductivity, and greatly if their masses differ widely.", "The conductivity is a mean over directions, for the perfect lattice as it is at 0 K, whether or not that survives to this temperature.", "The force constants were fitted to the forces in 40 randomly displaced supercells, with Born charges found by perturbation theory with r²SCAN.", "The strongest bonds set the cubic forces' share, which says little of a loosely held atom.", "The carriers' medians are weighted by the heat that each mode carries, and that of the free path needn't be the product of the other two. These medians follow whichever modes still carry the heat, so more scattering can raise them.", "Branches are counted from the lowest at each wavevector.", "The phonons' mesh has 147 wavevectors, and a listed mode's share of the heat is that of all its equivalent wavevectors together. The modes nearest Γ also stand for the longer waves that the mesh misses, so their shares, and those of the lowest frequencies, depend on the mesh.", "Tunnelling between branches is in the conductivity, and is left out of the shares of the heat and of the medians.", "An element's sites are numbered in the order in which the structure lists them.", "Wavevectors q are in the reciprocal axes of the conventional cell.", "The remaining notes are on the crystal's structure and ground state.", "The gap in r²SCAN is typically 20 to 30% too narrow, by our tests."], "caution": "The crystal's structure or ground state is in some doubt; see the notes after the results.", "structure": {"cell": {"a": 5.934, "b": 16.324, "c": 6.063}, "sites": [["Ba", "8d", 0.0025, 0.109, 0.4863], ["Sc", "4a", 0, 0, 0], ["Sc", "4c", 0.0307, 0.25, 0.9324], ["O", "4c", 0.3506, 0.25, 0.8426], ["O", "8d", 0.0094, 0.6372, 0.9509], ["O", "8d", 0.2481, 0.0076, 0.7478]], "relaxed_in": "r²SCAN", "starting_structure": "a calculated one from the Alexandria database"}, "values": {"conductivity_W_per_m_K": 2.9, "conductivity_by_axis_W_per_m_K": {"a": 3.5, "b": 2.5, "c": 2.8}, "isotopically_pure_conductivity_W_per_m_K": 2.9, "conductivity_in_100_nm_grains_W_per_m_K": 2.1, "conductivity_by_axis_within_one_100_nm_grain_W_per_m_K": {"a": 2.5, "b": 1.7, "c": 2.0}, "frequency_below_which_heat_is_carried_in_100_nm_grains_cm-1": {"50%": 60, "90%": 372}, "percent_of_heat_by_the_lowest_three_branches_in_100_nm_grains": 42, "lattice_thermal_diffusivity_mm2_per_s": 1.4, "isochoric_heat_capacity_MJ_per_m3_K": 2.12, "heat_carriers": {"median_free_path_nm": 44, "median_speed_km_per_s": 2.8, "median_lifetime_ps": 12, "percent_of_heat_capacity_that_carries_half_the_heat": 0.35}, "frequency_below_which_heat_is_carried_cm-1": {"50%": 48, "90%": 303}, "percent_of_heat_by_frequency_cm-1": {"0 to 50": 51, "50 to 100": 29, "100 to 150": 3, "150 to 200": 2, "200 to 250": 2, "250 to 300": 2, "300 to 350": 3, "350 to 400": 1, "400 to 450": 2, "over 450": 4}, "percent_of_heat_by_branch": {"1": 15, "2": 23, "3": 18, "4": 6, "5": 12, "6": 3, "7 to 108": 24}, "modes_that_carry_the_most_heat": [{"branch": 2, "at": "q = (0, 1/3, 0)", "equivalent_wavevectors": 2, "frequency_cm-1": 23, "speed_km_per_s": 3.1, "lifetime_ps": 86, "percent_of_heat": 5.7}, {"branch": 3, "at": "q = (1/7, 0, 0)", "equivalent_wavevectors": 2, "frequency_cm-1": 47, "speed_km_per_s": 5.5, "lifetime_ps": 21, "percent_of_heat": 5.1}, {"branch": 3, "at": "q = (0, 0, 1/7)", "equivalent_wavevectors": 2, "frequency_cm-1": 45, "speed_km_per_s": 5.2, "lifetime_ps": 22, "percent_of_heat": 4.6}, {"branch": 5, "at": "q = (1/7, 0, 1/7)", "equivalent_wavevectors": 4, "frequency_cm-1": 61, "speed_km_per_s": 4.8, "lifetime_ps": 13, "percent_of_heat": 3.9}, {"branch": 2, "at": "q = (1/7, 0, 0)", "equivalent_wavevectors": 2, "frequency_cm-1": 27, "speed_km_per_s": 3.1, "lifetime_ps": 49, "percent_of_heat": 3.9}, {"branch": 5, "at": "q = (1/7, 1/3, 0)", "equivalent_wavevectors": 4, "frequency_cm-1": 60, "speed_km_per_s": 4.6, "lifetime_ps": 12, "percent_of_heat": 3.4}, {"branch": 2, "at": "q = (0, 1/3, 1/7)", "equivalent_wavevectors": 4, "frequency_cm-1": 32, "speed_km_per_s": 2.8, "lifetime_ps": 30, "percent_of_heat": 3.0}, {"branch": 2, "at": "q = (1/7, 0, 1/7)", "equivalent_wavevectors": 4, "frequency_cm-1": 37, "speed_km_per_s": 3.1, "lifetime_ps": 24, "percent_of_heat": 3.0}], "heat_capacity_weighted_anharmonic_linewidth_percent_of_frequency": 3.5, "cubic_forces_at_classical_thermal_displacements_percent_of_harmonic": 16, "four_phonon_percent_of_heat_carrying_phonons_scattering": 9, "tunnelling_percent_of_conductivity": 18}, "ground_state": {"method": "r²SCAN", "program": "dft", "energy_above_hull_meV_per_atom": 33, "magnetic_order": "none"}, "notes_on_the_results": {"notes": ["The conductivity would be 9% higher without four-phonon scattering, and unchanged in the relaxation-time approximation.", "Our own correction for the longest sound waves, which phono3py's mesh samples poorly, gives 18% of the conductivity.", "The grains' walls are taken to scatter every phonon. The conductivity in grains includes 0.51 W/(m K) of tunnelling, which was calculated again with the walls' scattering added to the modes' widths. The values by axis within one grain include tunnelling.", "Tunnelling isn't calculated again for the mean values without four-phonon scattering and with one isotope of each element, but is held at 0.52 W/(m K).", "By the fitted force constants, the lowest optical mode at Γ is 48 cm⁻¹, moving the atoms mostly along a, with 81% of its kinetic energy on Ba and 10% on Sc (10% on Sc1); and the lowest mode of the waves that double the cell, at q = (0, 1/2, 0), is 32 cm⁻¹, moving the atoms mostly along c, with 66% of its kinetic energy on Ba, 17% on Sc (10% on Sc1) and 16% on O. Under 40 cm⁻¹ the fit can be off by tens of cm⁻¹, and can hide a weak instability. A mode can be low because its atoms are heavy, so these shares needn't show which atom is held most loosely.", "A separate calculation of its harmonic spectrum, by frozen waves, found no imaginary mode at its own wavevectors.", "The remaining notes are on the crystal's structure and ground state.", "Another structure of this formula, one from the Materials Project in space group Pbam, lies 15 meV per atom below the crystal."]}, "run_times": {"this_property": ["Drawing of randomly displaced supercells: 2 s on 4 vCPUs (AMD EPYC).", "r²SCAN single point, 44 runs: from 9 s (144 atoms, 1 k-point) to 55 s (180 atoms, 4 k-points) on 16 vCPUs, summing to 15 min.", "r²SCAN DFPT permittivity and Born charges with their ground state (36 atoms, 18 k-points, further k-points of its own for the field's response): 52 s on 16 vCPUs (AMD EPYC).", "phono3py and FourPhonon, phonon Boltzmann transport with three-phonon scattering and randomly sampled four-phonon processes, after a fit of force constants to given forces (36 atoms, 147 three-phonon q-points): 8.4 min on 16 vCPUs (Intel Xeon).", "Together these used 6.6 vCPU-hours."]}}